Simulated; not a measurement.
{"formula": "KLaO2", "space_group": "R-3m", "property": "shifts of the vibrations at Γ with pressure", "method": {"name": "harmonic modes at Γ, from force constants by perturbation theory in r²SCAN, in cells with 2% less and more volume, with the shape and atoms relaxed", "program": "The DFT code, with our own scripts for the modes and their slopes", "known_error": "In our tests on 14 insulators without moments, half of 62 measured slopes, all under 10 cm⁻¹ per GPa, were met within 0.4, and nine in ten within 1.1."}, "notes": ["A Grüneisen parameter is −d ln ν/d ln V, and a slope is that times the frequency over the bulk modulus, both at zero pressure and 0 K.", "In our tests, two codes' Grüneisen parameters differed by up to 0.15 for lines above 170 cm⁻¹, and mostly by up to 0.4 for those from 90 to 150, and none under 90 was compared. For a line near 90 cm⁻¹ that pressure softens fast, they were −5.9 and −4.4.", "Polar modes are taken at their transverse frequencies.", "The remaining notes are on the crystal's structure and ground state.", "The gap in r²SCAN is typically 20 to 30% too narrow, by our tests."], "structure": {"cell": {"a": 3.717, "c": 18.651}, "sites": [["K", "3a", 0, 0, 0], ["La", "3b", 0, 0, 0.5], ["O", "6c", 0, 0, 0.2311]], "relaxed_in": "r²SCAN", "starting_structure": "a measured one from the Crystallography Open Database"}, "values": {"highest_mode_slope_cm-1_per_GPa": 4.6, "highest_mode_gruneisen_parameter": 0.74, "least_gruneisen_parameter_of_modes_from_50_cm-1": 0.43, "modes": [{"frequency_cm-1": 90, "symmetry": "Eu", "allowed_in": "infrared", "gruneisen_parameter": 3.2, "slope_cm-1_per_GPa": 4.3, "kinetic_energy_and_motion": "K 80%, La 20%"}, {"frequency_cm-1": 174, "symmetry": "A2u", "allowed_in": "infrared", "gruneisen_parameter": 3.35, "slope_cm-1_per_GPa": 8.6, "kinetic_energy_and_motion": "K 77%, O 15%"}, {"frequency_cm-1": 201, "symmetry": "Eu", "allowed_in": "infrared", "gruneisen_parameter": 2.31, "slope_cm-1_per_GPa": 6.9, "kinetic_energy_and_motion": "O 84%; stretches La–O"}, {"frequency_cm-1": 280, "symmetry": "Eg", "allowed_in": "Raman", "gruneisen_parameter": 1.3, "slope_cm-1_per_GPa": 5.4, "kinetic_energy_and_motion": "O 100%; stretches La–O"}, {"frequency_cm-1": 294, "symmetry": "A2u", "allowed_in": "infrared", "gruneisen_parameter": 0.43, "slope_cm-1_per_GPa": 1.9, "kinetic_energy_and_motion": "O 70%, La 26%"}, {"frequency_cm-1": 419, "symmetry": "A1g", "allowed_in": "Raman", "gruneisen_parameter": 0.74, "slope_cm-1_per_GPa": 4.6, "kinetic_energy_and_motion": "O 100%"}], "bulk_modulus_GPa": 68, "percent_change_of_axes_for_1_percent_of_volume": {"a": 0.22, "c": 0.56}}, "ground_state": {"method": "r²SCAN", "program": "dft", "energy_above_hull_meV_per_atom": 0, "magnetic_order": "none"}, "notes_on_the_results": {"notes": ["A separate calculation of its harmonic spectrum, by frozen waves, found no imaginary mode at its own wavevectors."]}, "run_times": {"this_property": ["r²SCAN relaxation in a fixed cell, 5 runs (4 atoms, 500 k-points): from 6 s (1 step) to 10 s (3 steps) on 4 vCPUs (AMD EPYC), summing to 36 s.", "r²SCAN DFPT Γ-point phonons with their ground state, 3 runs (4 atoms, 108 k-points): 21 to 22 s each on 4 vCPUs (Intel Xeon), summing to 65 s.", "Together these used 6.7 vCPU-minutes."]}}